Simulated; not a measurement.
{"formula": "Ti4CSb", "space_group": "C2/c", "property": "electric field gradients and quadrupole couplings", "method": {"name": "r²SCAN", "program": "dft", "known_error": "In our tests on 74 crystals, 83 quadrupole couplings of various elements lay typically 10% from the measured ones, and within 25% four times in five, though small ones can be far off."}, "notes": ["The gradients are for atoms at rest. Vzz is the tensor's principal value of largest size. A coupling is the size of eQVzz/h, for the isotope's tabulated quadrupole moment Q (Stone, IAEA, INDC(NDS)-0833, 2021). A site's number counts its element's sites in the structure's order.", "Spin–orbit coupling is left out, which can move the gradients at and beside Sb. In our tests it moved some heavy elements' by next to nothing, and Bi's in Bi₂Se₃ by over half."], "caution": "Some of these results are doubtful; see the notes after them.", "values": {"sites": {"Ti1": {"Vzz_1e21_V_per_m2": -7.58, "asymmetry": 0.73, "isotope": "49Ti", "quadrupole_coupling_size_MHz": 45.3, "highest_NQR_line_MHz": 9.14}, "Ti2": {"Vzz_1e21_V_per_m2": -7.73, "asymmetry": 0.21, "isotope": "49Ti", "quadrupole_coupling_size_MHz": 46.2, "highest_NQR_line_MHz": 9.85}, "C": {"Vzz_1e21_V_per_m2": -0.65, "asymmetry": 0.61}, "Sb": {"Vzz_1e21_V_per_m2": 7.14, "asymmetry": 0.62, "Vzz_axis": "at 62° to its shortest bond (to Ti)", "isotope": "121Sb", "quadrupole_coupling_size_MHz": 93.8, "highest_NQR_line_MHz": 26.4}}}, "structure": {"cell": {"a": 12.795, "b": 5.082, "c": 6.061, "beta": 105.36}, "sites": [["Ti", "8f", 0.0991, 0.0867, 0.9487], ["Ti", "8f", 0.1957, 0.429, 0.6684], ["C", "4c", 0.25, 0.25, 0], ["Sb", "4e", 0, 0.385, 0.25]], "relaxed_in": "r²SCAN", "starting_structure": "a calculated one from the Alexandria database"}, "ground_state": {"method": "r²SCAN", "program": "dft", "energy_above_hull_meV_per_atom": 106, "magnetic_order": "none"}, "notes_on_the_results": {"notes": ["By Löwdin's projections, Sb's p orbital along the axis of Vzz holds 1.23 electrons, and the two across it 1.30 each on average. These counts move charge from anions to cations, so they compare only between sites with like neighbours, and to about 0.03 electron. In our tests an imbalance of under 0.2 electron followed the gradient poorly.", "At Ti1, Ti2 and C, a coarser mesh of k-points may change the gradient by up to a quarter, or by 0.04 × 10²¹ V/m² where it is small."]}, "run_times": {"this_property": ["r²SCAN single point with electric field gradients, 2 runs (12 atoms): 16 s (480 k-points) and 31 s (1,024 k-points) on 16 vCPUs (Intel Xeon).", "r²SCAN single point (12 atoms, 480 k-points): 10 s on 16 vCPUs (AMD EPYC).", "Together these used 15 vCPU-minutes."]}}